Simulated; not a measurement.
{"formula": "LaPdZnAl2", "space_group": "Imm2", "property": "orbital make-up of the electronic states", "method": {"name": "r²SCAN, with Löwdin's projections of the states", "program": "our DFT code", "known_error": "In our tests on 61 crystals, our DFT code and VASP agreed within 0.05 eV on a centre and 1 point on a share nine times in ten, but another choice of orbitals often changes a share by 10 to 60% of itself, and typically moves a centre by 0.1 eV, or by 0.3 for an early metal's d and 0.7 for a metal's p."}, "notes": ["Our DFT code projects the states on free atoms' orbitals, made orthogonal by Löwdin's method, and our own script averages over energy, so counts and shares are approximate.", "A shell's centre is the mean energy of the middle 80% of its filled states, over all its element's atoms, and its marks are the means around their 10% and 90% points. Its count includes its share of the bonds, so a formally empty shell has one too.", "In our tests against measurement (in arXiv:1505.05245 and arXiv:2007.11150), r²SCAN put the d states of Zn and Cd 1.6 to 3.2 eV too high.", "Energies are from the Fermi level, and states are counted down to −12 eV, or −17 for La 5d, Zn 3d and Al 3p. A shell may have gaps between its marks, so its centre is a mean and needn't be a level. Weight in a distant band can pull a mark far out, and the centre too.", "Densities of states are of both spins, and are converged to about 5%, except beside narrow peaks and in dips. Those at the Fermi level are averaged over about 0.1 eV, so beside a steep edge they take in its tail.", "The rest of the states lies in shells that aren't named, such as most elements' outer s, or in no orbital, as between the atoms. Most metals' empty p shells aren't projected on, so their neighbours' counts and shares take in part of that weight.", "The d shell of La is wide enough to take in part of the neighbours' states, so its weight in the filled states and at the Fermi level can be too high.", "The f shell of La is empty in the free atom, so its count is mixed in from other states, and its weight in the filled states and at the Fermi level depends much on the projection."], "structure": {"cell": {"a": 4.341, "b": 4.38, "c": 10.638}, "sites": [["La", "2a", 0, 0, 0], ["Pd", "2a", 0, 0, 0.3716], ["Zn", "2b", 0, 0.5, 0.2424], ["Al", "2a", 0, 0, 0.6041], ["Al", "2b", 0, 0.5, 0.7515]], "relaxed_in": "r²SCAN", "starting_structure": "a calculated one from the Alexandria database"}, "values": {"filled_shells": {"La 5d": {"electrons_per_atom": 2.2, "centre_eV": -2.09, "lower_mark_eV": -5.7, "upper_mark_eV": -0.2}, "La 4f": {"electrons_per_atom": 0.1, "centre_eV": -1.58, "lower_mark_eV": -4.4, "upper_mark_eV": -0.2}, "Pd 4d": {"electrons_per_atom": 9.4, "centre_eV": -3.4, "lower_mark_eV": -4.5, "upper_mark_eV": -2.2}, "Zn 3d": {"electrons_per_atom": 9.9, "centre_eV": -7.22, "lower_mark_eV": -7.4, "upper_mark_eV": -7.0}, "Al 3p": {"electrons_per_atom": 2.4, "centre_eV": -2.53, "lower_mark_eV": -6.2, "upper_mark_eV": -0.4}}, "states_at_the_fermi_level_per_eV_per_atom": 0.55, "mean_states_per_eV_per_atom_in_ranges_from_the_fermi_level": {"−1.5 to 0 eV": 0.56, "−0.3 to 0 eV": 0.58, "0 to 0.3 eV": 0.55, "0 to 1.5 eV": 0.38}, "shares_at_the_fermi_level_percent": {"La 5d": 38, "Al 3p": 32, "Pd 4d": 8, "La 4f": 3, "the rest": 18}, "states_at_the_fermi_level_per_eV_per_atom_of_its_element": {"La 5d": 1.06, "La 4f": 0.088, "Pd 4d": 0.21, "Zn 3d": 0.012, "Al 3p": 0.44}}, "ground_state": {"method": "r²SCAN", "program": "our DFT code", "energy_above_hull_meV_per_atom": 82, "magnetic_order": "none"}, "notes_on_the_results": {"notes": ["Within 1.5 eV of the Fermi level the density of states, per eV and atom and averaged over about 0.1 eV, is highest (0.72) at −0.35 eV. Within 1.5 eV of the Fermi level it is lowest (0.25) at +1.05 eV."]}, "run_times": {"this_property": ["Our DFT code, r²SCAN single point with density of states (5 atoms, 9×9×9 k-mesh, 16×16×16 k-mesh for the density of states): 23 s on 16 vCPUs (AMD EPYC)."]}}